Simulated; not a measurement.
{"formula": "SrClF", "space_group": "P4/nmm", "property": "relaxed structure and ground state", "method": {"name": "r²SCAN+rVV10", "program": "dft", "in_general": "The crystal is relaxed with density functional theory in a plane-wave PAW code, using r²SCAN+rVV10, with spin. That is r²SCAN, a meta-GGA functional, with the nonlocal rVV10 term for dispersion forces. DFT starts from a learned potential's guess (PET-MAD or PET-OMat) where that lies near the starting structure, and from the starting structure too where the guess goes far. A few collinear magnetic orders are tried wherever a moment survives, and the relaxation keeps the starting symmetry unless such an order lowers it. All this is at 0 K, for perfectly ordered crystals, without zero-point energy, spin–orbit coupling or a Hubbard U."}, "structure": {"origin_choice": 2, "cell": {"a": 4.101, "c": 6.935}, "sites": [["Sr", "2c", 0.25, 0.25, 0.201], ["Cl", "2c", 0.25, 0.25, 0.6451], ["F", "2a", 0.75, 0.25, 0]], "relaxed_in": "r²SCAN+rVV10", "starting_structure": "a measured one from the Crystallography Open Database", "before_relaxation": {"space_group": "P4/nmm", "origin_choice": 2, "cell": {"a": 4.126, "c": 6.958}, "sites": [["Sr", "2c", 0.25, 0.25, 0.2015], ["Cl", "2c", 0.25, 0.25, 0.6429], ["F", "2a", 0.75, 0.25, 0]]}}, "values": {"volume_Å3_per_atom": 19.44, "density_g_per_cm3": 4.05, "formation_energy_eV_per_atom": -3.683, "cohesive_energy_eV_per_atom": 5.06, "band_gap_eV": 6.43, "least_direct_gap_eV": 6.43, "magnetic_order": "none"}, "measured": ["Measured at an unlisted temperature: a = 4.126 Å and c = 6.958 Å (Sauvage, Acta Crystallographica B, 1974; COD 9013892). The relaxed volume is 1.5% smaller. In the measured cell, the relaxed fractional coordinates put every atom within 0.02 Å of its measured place."], "notes_on_the_results": {"notes": ["Relaxed SrClF: space group P4/nmm, 6 atoms in the primitive cell, 19.44 Å³ per atom, 4.05 g/cm³", "Neighbours: Sr has 4 F at 2.48 Å and 5 Cl (1 at 3.08 and 4 at 3.09 Å) [1 more Cl at 3.85 Å]. Cl has 5 Sr (1 at 3.08 and 4 at 3.09 Å). F has 4 Sr at 2.48 Å.", "Formation energy: −3.683 eV per atom, from fcc Sr (space group Fm-3m, ferromagnetic in r²SCAN+rVV10, unlike the real metal; the moments lower it by about 8 meV per atom), Cl₂ molecules and F₂ molecules.", "Magnetism: no moments survive from a start with parallel spins.", "Band gap (r²SCAN+rVV10): 6.43 eV, direct, at Γ."]}, "run_times": {"this_calculation": ["r²SCAN+rVV10 single point, 2 runs (6 atoms): 5 s (72 k-points, spin-polarised) and 6 s (384 k-points) on 4 vCPUs (Intel Xeon).", "r²SCAN+rVV10 relaxation (6 atoms, 72 k-points, 6 steps): 6 s on 4 vCPUs (Intel Xeon).", "r²SCAN+rVV10 single point with band energies, 2 runs (6 atoms, 72 k-points): 3 s (bands at 3 k-points) and 5 s (bands at 63 k-points) on 4 vCPUs (Intel Xeon).", "Together these used 1.7 vCPU-minutes."]}}